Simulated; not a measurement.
{"property": "how strain changes a point defect's energies", "host": "bcc Ta", "formula": "Ta", "defect": "Ru on a site of Ta", "symbol": "Ru_Ta", "method": "Plane-wave PAW DFT, in a supercell of 128 sites with 6×6×6 k-points, Methfessel–Paxton smearing of 0.2 eV and the defect's own symmetry, at 0 K and without vibrations, dispersion or spin–orbit coupling. It started on that site and was rattled and relaxed, and no other site was searched. PBEsol relaxed the atoms to 0.005 eV/Å without strain, and to 0.01 at each strain of the series. r²SCAN and RPBE each moved the atoms again, without strain. Each method has its own lattice and elastic constants, and its cutoff's middle is 390 eV in PBEsol, 450 eV in r²SCAN and 390 eV in RPBE. Each relaxed cell was searched for lower electronic states of that symmetry. A strained one starts from the unstrained structure and magnetic order, so another form may come lower under strain. Dipoles come from the stress less the perfect supercell's, averaged over the defect's own symmetry.", "known_error": "On about 4×4×4 k-points the main method (PBEsol, or RPBE in Fe, Co and Ni) missed 63 measured volumes of solutes and vacancies in elemental metals by just over 25% of their mean size on average, with every clear sign right, which narrowly fails a mark that was set beforehand. It was worst in iron and for both vacancies that were checked, whose contractions came out about twice the measured ones. No compound was checked. The series' departures from straight lines depend on the k-mesh, and are unsure.", "definitions": "Strain and stress are positive in tension. The conventional cell's a lies along x and its b in the plane of x and y, and tensors are listed as xx, yy, zz, yz, xz and xy. The elastic dipole is minus the formation energy's slope in the strain, with the atoms' chemical potentials fixed. The relaxation volume is that energy's slope in the pressure, where 1 Å³ is 6.24 meV/GPa. It's the crystal's change of volume at a fixed number of sites. An atom's listed neighbours are only its nearest, and may leave out bonds that are over about a tenth longer. Under biaxial strain the crystal is a film on the named plane with a free face, and under uniaxial stress a bar along the named direction with free sides, both by linear elasticity.", "notes": [], "host_crystal": {"space_group": "Im-3m", "a_b_c_Å": {"PBEsol": [3.281, 3.281, 3.281], "r²SCAN": [3.304, 3.304, 3.304], "RPBE": [3.339, 3.339, 3.339]}, "volume_per_atom_Å3": {"PBEsol": 17.65, "r²SCAN": 18.04, "RPBE": 18.61}, "bulk_modulus_GPa": {"PBEsol": 206, "r²SCAN": 201, "RPBE": 186}, "elastic_constants_in_PBEsol_GPa": {"C11": 286, "C12": 166, "C44": 77}}, "structure_in_PBEsol": {"point_group_within_0.04_Å": "m-3m", "in_words": "One Ru has 8 Ta at 2.78 Å, and lies on a site of Ta, which in the perfect crystal has 8 neighbours at a mean 2.84 Å.", "nearest_atoms_Å": ["Ru 0.00 0.00 0.00", "Ta 1.61 1.61 -1.61", "Ta -1.61 -1.61 1.61", "Ta -1.61 -1.61 -1.61", "Ta -1.61 1.61 -1.61", "Ta 1.61 1.61 1.61", "Ta 1.61 -1.61 -1.61", "Ta 1.61 -1.61 1.61", "Ta -1.61 1.61 1.61"]}, "Bader_charges_and_volumes_in_PBEsol": "Ru -1.26 e and 19.4 Å³", "elastic_dipole_eV": {"PBEsol": [-6.7, -6.7, -6.7, 0.0, 0.0, 0.0], "r²SCAN": [-7.0, -7.0, -7.0, 0.0, 0.0, 0.0], "RPBE": [-6.5, -6.5, -6.5, 0.0, 0.0, 0.0]}, "relaxation_volume_Å3": {"PBEsol": -5.2, "r²SCAN": -5.6, "RPBE": -5.6}, "slopes_of_the_formation_energy": {"meV_per_%_of_biaxial_strain": {"(1 1 0)": {"PBEsol": 64, "r²SCAN": 67, "RPBE": 65}}, "meV_per_%_of_strain_under_uniaxial_stress": {"[1 0 0]": {"PBEsol": 18, "r²SCAN": 18, "RPBE": 16}}}, "agreement_of_the_methods": "Each of the defect's volumes and slopes has 3 methods. Of the 3 that aren't close to zero, they agree on every sign, and their range is a median 8% of the largest size.", "series_in_PBEsol": {"hydrostatic_pressure": {"volume_change_%": [-1.5, 0.0, 1.5], "pressure_GPa": [3.18, 0.0, -3.0], "defect": {"change_in_formation_energy_meV": [-101, 0, 99], "mean_distance_from_Ru_to_its_8_nearest_Ta_Å": [2.77, 2.782, 2.795]}}, "biaxial_strain_on_(1 1 0)": {"strain_%": [-2.0, -1.0, 0.0, 1.0, 2.0], "stress_GPa": [-6.45, -3.11, 0.0, 2.81, 5.25], "volume_change_per_unit_strain": 0.96, "defect": {"change_in_formation_energy_meV": [-135, -66, 0, 62, 117], "mean_distance_from_Ru_to_its_8_nearest_Ta_Å": [2.767, 2.774, 2.782, 2.79, 2.798]}}, "uniaxial_stress_along_[1 0 0]": {"strain_%": [-1.0, 0.0, 1.0], "stress_GPa": [-1.66, 0.0, 1.61], "volume_change_per_unit_strain": 0.26, "defect": {"change_in_formation_energy_meV": [-17, 0, 18], "mean_distance_from_Ru_to_its_8_nearest_Ta_Å": [2.781, 2.782, 2.784]}}}, "run_times": ["PBEsol relaxation, in the DFT code (128 atoms): 74 s on 32 vCPUs (AMD EPYC).", "PBEsol relaxation and search for lower states of the perfect supercell, in the DFT code (128 atoms): 123 s on 32 vCPUs (AMD EPYC).", "PBEsol relaxation and search for lower states, in the DFT code (128 atoms): 520 s on 32 vCPUs (Intel Xeon).", "PBEsol relaxations and searches for lower states under strain of the perfect supercell, in the DFT code, 3 runs (128 atoms): 315 to 1,614 s each on 32 vCPUs (AMD EPYC).", "PBEsol relaxations and searches for lower states under strain, in the DFT code, 3 runs (128 atoms): 1,250 to 4,286 s each on 32 vCPUs (AMD EPYC, Intel Xeon).", "r²SCAN relaxation and search for lower states of the perfect supercell, in the DFT code (128 atoms): 304 s on 32 vCPUs (AMD EPYC).", "r²SCAN relaxation and search for lower states, in the DFT code (128 atoms): 1,129 s on 32 vCPUs (AMD EPYC).", "RPBE relaxation and search for lower states of the perfect supercell, in the DFT code (128 atoms): 116 s on 32 vCPUs (AMD EPYC).", "RPBE relaxation and search for lower states, in the DFT code (128 atoms): 516 s on 32 vCPUs (AMD EPYC)."]}